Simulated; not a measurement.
{"formula": "Na2H2P2O6·6H2O", "space_group": "C2/c", "property": "relaxed structure and formation energy", "method": {"name": "r²SCAN+rVV10", "program": "dft", "known_error": "On layered crystals in our tests, it missed measured formation enthalpies by 0.08 eV per atom and volumes by 1.9% on average. Its competing phases and elements may have used any of our builds. Put on one zero, their energies agreed within 0.13 meV per atom in nine of ten, but about one magnetic run in fifty ended in another state."}, "notes": ["The hull is built from a list of measured and predicted phases of these elements, in the same method. Most of those were relaxed by a learned potential and then loosely by DFT, which in a few left the potential's cell as it was.", "The formation energy leaves out zero-point energy, which matters with so much hydrogen.", "A label such as H1 counts that element's sites, in the structure's order.", "The formation energy is relative to bcc Na, H₂ molecules, black P (measured enthalpies usually start from red P or else from white P, which lies higher) and O₂ molecules.", "Our list of phases has no other structure of this formula, so none was compared.", "The gap in r²SCAN+rVV10 is typically 20 to 30% too narrow, by our tests."], "structure": {"cell": {"a": 13.874, "b": 6.867, "c": 12.39, "beta": 115.31}, "sites": [["Na", "8f", 0.2389, 0.1174, 0.2367], ["H", "8f", 0.0076, 0.0206, 0.8886], ["H", "8f", 0.0281, 0.321, 0.6405], ["H", "8f", 0.0615, 0.1567, 1.0005], ["H", "8f", 0.1684, 0.223, 0.5456], ["H", "8f", 0.1744, 0.1321, 0.8981], ["H", "8f", 0.2064, 0.4284, 0.0499], ["H", "8f", 0.2197, 0.3718, 0.4046], ["P", "8f", 0.002, 0.3707, 0.1625], ["O", "8f", 0.0458, 0.1459, 0.9157], ["O", "8f", 0.0599, 0.1927, 0.1485], ["O", "8f", 0.0731, 0.4436, 0.6718], ["O", "8f", 0.11, 0.4007, 0.4329], ["O", "8f", 0.2175, 0.1438, 0.612], ["O", "8f", 0.2357, 0.1247, 0.8791]], "relaxed_in": "r²SCAN+rVV10", "before_relaxation": {"source": "a measured one from the Crystallography Open Database", "space_group": "C2/c", "cell": {"a": 14.09, "b": 6.998, "c": 12.7, "beta": 115.94}, "sites": [["Na", "8f", 0.2385, 0.1166, 0.2357], ["H", "8f", 0.0185, 0.0562, 0.897], ["H", "8f", 0.0349, 0.3611, 0.6491], ["H", "8f", 0.0548, 0.1591, 0.9866], ["H", "8f", 0.1759, 0.2105, 0.5577], ["H", "8f", 0.1944, 0.1324, 0.8964], ["H", "8f", 0.2164, 0.4172, 0.0616], ["H", "8f", 0.2361, 0.3694, 0.3972], ["P", "8f", 0.0015, 0.3648, 0.1645], ["O", "8f", 0.0448, 0.1485, 0.9155], ["O", "8f", 0.0598, 0.1917, 0.1533], ["O", "8f", 0.0712, 0.4522, 0.6732], ["O", "8f", 0.1094, 0.3921, 0.4294], ["O", "8f", 0.2158, 0.1453, 0.6145], ["O", "8f", 0.2378, 0.1243, 0.879]]}}, "values": {"formation_energy_eV_per_atom": -1.449, "energy_above_hull_meV_per_atom": 22, "cohesive_energy_eV_per_atom": 3.99, "band_gap_eV": 5.71, "gap_is_direct": false, "least_direct_gap_eV": 5.73, "density_g_per_cm3": 1.95, "volume_Å3_per_atom": 8.89, "magnetic_order": "none", "dimensions_of_bonding": 2, "is_polar": false, "nearest_neighbours_Å": {"H–O": 0.97, "P–O": 1.51, "Na–O": 2.3}, "neighbours": {"Na": "6 O at 2.30 to 2.44 Å [NaO₆ octahedron, angles 84 to 101°]", "H1, H2 and H7": "1 O at 0.98 to 1.02 Å, facing 1 O at 1.54 to 1.71 Å (O–H···O 175 to 180°)", "H3, H4, H5 and H6": "1 O at 0.97 to 0.98 Å, facing 1 O at 1.77 to 1.90 Å (O–H···O 164 to 173°)", "P": "3 O (2 at 1.51 and 1 at 1.59 Å) and 1 P at 2.19 Å", "O1": "2 H at 0.98 and 0.99 Å (106° apart)", "O2": "1 P at 1.51 Å and 1 Na at 2.30 Å", "O3": "1 H at 1.02 Å, 1 P at 1.59 Å and 1 Na at 2.40 Å", "O4": "1 P at 1.51 Å", "O5 and O6": "2 H at 0.97 to 0.98 Å (104 to 106° apart) and 2 Na at 2.30 to 2.44 Å (Na–O–Na 91 to 95°)"}, "shortest_distances_of_other_pairs_Å": {"Na–Na": 3.45}, "lowest_mixture_of_other_formulas": [{"formula": "NaH2PO4·2H2O", "space_group": "P2_12_12_1", "share_of_atoms": 0.933, "formation_energy_eV_per_atom": -1.575, "structure_is_from": "the Materials Project"}, {"formula": "H2", "space_group": "I4/mmm", "share_of_atoms": 0.067, "formation_energy_eV_per_atom": -0.004, "structure_is_from": "the Materials Project"}], "energy_above_that_mixture_meV_per_atom": 22}, "measured": ["Measured at an unlisted temperature: a = 14.090 Å, b = 6.998 Å, c = 12.700 Å and β = 115.94° (Acta Crystallographica B 27, 291, 1971; COD 2106042). The relaxed volume is 5.2% smaller. In the measured cell, the relaxed fractional coordinates put every atom but H within 0.08 Å of its measured place, and every H within 0.31 Å. A measured place of H is often rough, above all where it was found with X-rays, which hardly see H and put it too near the atom that it is bonded to.", "Measured on Na2H2P2O6(H2O)6 (monoclinic): density 1.849 g/cm³.", "Measured: volume 9.38 Å³/atom (diffraction)."], "notes_on_the_results": {"notes": ["DFT reaches this structure both by itself and after a learned potential has taken the relaxation's first steps. No distortion of lower symmetry was looked for, except any that an order of spins or orbitals brings, so the crystal may be unstable against one.", "Its volume ends 5% smaller than in the measured structure from which it began. The calculation leaves out thermal and zero-point expansion.", "Through its 6 O, Na shares edges with 2 Na, and corners with 2 P. Through its 3 O, P shares corners with 2 Na.", "The strongest bonds, judged by their lengths, form layers and separate H₂O groups, and the shortest contact between those is H–O at 1.54 Å. Between atoms other than H it is O–O at 2.56 Å.", "The relaxed crystal is itself among the listed phases, one from the Materials Project, and the Materials Project or the COD lists a sample in its space group.", "No moments survive from a start with parallel spins.", "The band gap is indirect, from the zone-boundary point k = (0.5, 0.5, 0) to Γ. The least direct gap lies at Γ. Here k is in the reciprocal axes of the conventional cell."]}, "run_times": {"relaxation_and_ground_state": ["The learned potential PET-MAD, first guess at the structure, which DFT may not use (60 atoms): 28 s on 4 vCPUs (AMD EPYC).", "r²SCAN+rVV10 single point, 2 runs (60 atoms, 25 k-points, spin-polarised): 14 to 18 s each on 16 vCPUs (AMD EPYC).", "r²SCAN+rVV10 relaxation, 3 runs (60 atoms): from 16 s (81 k-points, 2 steps) to 34 s (15 k-points, 10 steps) on 16 vCPUs, summing to 82 s.", "r²SCAN+rVV10 single point with band energies, 2 runs (60 atoms, 25 k-points): 13 s (bands at 19 k-points) and 28 s (bands at 55 k-points) on 16 vCPUs (AMD EPYC).", "Together these used 43 vCPU-minutes."]}}